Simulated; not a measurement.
{"material": "amorphous Si₈₅Ti₁₅ oxide", "family": "silicate glasses and oxynitrides", "design": {"base": "Si", "second": "Ti", "second_percent": 15, "third": null, "third_percent": 0, "fourth": null, "fourth_percent": 0, "nitrogen": 0}, "nominal_atomic_percent": {"O": 66.67, "Si": 28.33, "Ti": 5.0}, "method": "One cell of this glass, which learned potentials quenched from the melt and DFT then relaxed. One cell's values scatter about the glass's. Springs kept the hot anions from pairing. So fast a quench leaves more disorder than a real glass has, and the composition may really crystallise or unmix. VASP then calculated the cells in r²SCAN+rVV10 at one k-point, without spin. A learned potential proposes how the ions follow a strain or a field, and directions in which it slides are pinned. That can leave one cell's modulus a fifth too high. The moduli are Voigt's averages, an upper bound. Neighbours are counted within 1.32 times the cation's usual distance to its three nearest anions, and their means are over the cations. The mean bond length averages each kind of bond's median. The formation energy is from the elements' crystals and molecules, with no correction. The electrons' responses are plain r²SCAN's. The spectrum is of independent electrons on a finer mesh, with the empty bands raised by HSE06's shift. Tauc's line is fitted where α is 30,000 to 100,000 per cm, and no gap is given where it ends well below the cells' lowest transitions. The index is at 633 nm, from ε∞ in a finite field, with that spectrum's dispersion.", "check_against_measurements": {"summary": "Against measurements on dense films and bulk glasses of oxides and oxynitrides, this method's mean error, and its root-mean-square error in a change, were: density 1% low and 5% (45 cases); Young's modulus 18% low and 21% (29 cases); index 1% high and 3% (34 cases); dielectric constant κ 3% low and 37% (76 cases); Tauc gap 13% low and 23% (31 cases, and 1 with no value). Over amorphous materials of all sorts, they were 1% high and 2% for 50 bond lengths, and 1% high and 13% for 53 coordination numbers. No formation energy or thermal conductivity was compared.", "properties": {"density": {"bar": "met", "least_change_taken_as_resolved": "12%"}, "Young's modulus": {"bar": "missed, with an error in a change of 21% (23% among films), against a bar of 11% and 64% for predicting no change", "least_change_taken_as_resolved": "26%"}, "refractive index": {"bar": "missed, with an error in a change of 4.1% among films, against a bar of 3.5% and 19% for predicting no change", "least_change_taken_as_resolved": "7%"}, "dielectric constant κ": {"bar": "missed, with an error in a change of 37% (45% among films), against a bar of 15% and 90% for predicting no change", "least_change_taken_as_resolved": "57%"}, "Tauc gap": {"bar": "missed, with an error in a change of 23%, against a bar of 9% and 39% for predicting no change", "least_change_taken_as_resolved": "26%"}, "mean bond length": {"bar": "missed, with an error in a change of 2.7% among films, against a bar of 2% and 22% for predicting no change", "least_change_taken_as_resolved": "4%"}, "mean coordination number": {"bar": "missed, with an error in a change of 13% (15% among films), against a bar of 10% and 69% for predicting no change", "least_change_taken_as_resolved": "17%"}}}, "atoms_in_the_cell": {"O": 66, "Si": 28, "Ti": 5}, "density_g_per_cm3": 2.213, "youngs_modulus_gpa": 51.691, "mean_coordination": 4.0, "mean_bond_length_angstrom": 1.648, "formation_energy_ev_per_atom": -3.017, "bulk_modulus_gpa": 33.344, "shear_modulus_gpa": 20.816, "failures": [], "structure_from_the_learned_potential": {"cubic_cell_side_angstrom": 11.61, "positions_angstrom": {"O": [[3.915, 8.861, 10.565], [4.236, 0.194, 9.62], [11.279, 10.975, 8.404], [3.019, 4.461, 10.909], [8.559, 7.985, 11.172], [10.392, 8.138, 1.345], [6.338, 2.635, 2.603], [4.331, 2.776, 9.221], [8.334, 2.216, 4.456], [10.012, 5.8, 2.734], [9.923, 6.494, 6.27], [6.552, 10.791, 6.687], [0.864, 6.092, 7.199], [5.086, 7.251, 2.865], [4.809, 1.058, 7.119], [3.82, 10.858, 0.542], [3.197, 8.383, 1.433], [5.383, 3.557, 11.587], [0.945, 9.878, 3.392], [2.336, 3.288, 3.26], [0.463, 7.363, 3.142], [7.849, 0.735, 2.343], [5.695, 8.958, 0.97], [8.754, 5.309, 11.217], [0.252, 2.905, 8.186], [10.524, 9.641, 10.676], [0.966, 0.838, 3.319], [0.935, 1.895, 5.864], [11.164, 11.108, 5.195], [0.78, 4.932, 9.709], [3.518, 6.474, 6.2], [10.107, 4.959, 8.355], [1.496, 5.279, 4.496], [3.247, 5.634, 8.625], [3.014, 8.191, 8.236], [8.055, 2.75, 11.511], [3.028, 5.856, 2.402], [9.746, 8.145, 3.933], [6.758, 6.528, 0.859], [9.766, 1.491, 6.651], [9.999, 3.645, 1.287], [10.353, 3.359, 10.33], [9.083, 10.272, 6.863], [11.094, 8.366, 8.386], [7.557, 8.608, 5.469], [6.863, 6.64, 9.865], [2.785, 8.049, 3.967], [2.41, 1.368, 8.06], [7.488, 8.038, 2.804], [7.746, 5.953, 7.548], [7.448, 8.594, 8.056], [8.781, 10.209, 0.99], [0.686, 4.844, 1.925], [11.065, 3.377, 3.666], [0.673, 8.382, 5.592], [8.295, 10.315, 3.695], [1.388, 9.516, 9.842], [8.856, 3.971, 6.284], [6.13, 0.859, 4.659], [10.407, 11.355, 2.626], [2.086, 7.019, 10.468], [5.818, 0.843, 0.087], [7.238, 1.841, 6.803], [5.394, 7.08, 7.813], [2.456, 3.684, 6.815], [3.401, 1.844, 11.468]], "Si": [[9.283, 3.789, 11.461], [8.247, 8.741, 4.024], [4.295, 0.491, 11.235], [11.188, 4.037, 9.125], [10.809, 4.41, 2.427], [1.224, 8.446, 4.072], [3.978, 1.348, 8.485], [1.507, 2.449, 7.269], [2.569, 8.424, 9.786], [7.76, 6.582, 11.194], [7.122, 1.604, 3.568], [2.263, 5.504, 9.929], [6.17, 0.718, 6.306], [6.903, 7.082, 8.323], [8.571, 2.407, 6.056], [4.169, 9.277, 0.493], [3.494, 7.377, 2.679], [1.928, 4.845, 2.969], [9.596, 9.013, 0.231], [7.625, 9.578, 6.783], [9.156, 5.325, 7.101], [0.034, 11.174, 3.651], [4.019, 3.206, 10.78], [8.846, 11.06, 2.365], [6.253, 7.696, 1.852], [3.829, 6.881, 7.732], [10.514, 7.339, 2.747], [11.453, 9.649, 9.336]], "Ti": [[2.128, 5.334, 6.178], [6.511, 2.374, 0.76], [11.363, 7.446, 6.849], [0.961, 2.419, 4.105], [10.445, 11.435, 6.816]]}}, "structure_relaxed_by_dft": {"cubic_cell_side_angstrom": 11.602, "positions_angstrom": {"O": [[3.925, 8.855, 10.556], [4.22, 0.208, 9.633], [11.263, 10.974, 8.409], [2.952, 4.462, 10.921], [8.56, 7.978, 11.183], [10.405, 8.111, 1.353], [6.346, 2.657, 2.612], [4.288, 2.786, 9.236], [8.352, 2.195, 4.448], [10.013, 5.764, 2.734], [9.908, 6.505, 6.254], [6.553, 10.79, 6.685], [0.838, 6.049, 7.173], [5.089, 7.242, 2.865], [4.819, 1.08, 7.136], [3.806, 10.852, 0.552], [3.194, 8.388, 1.436], [5.324, 3.591, 0.002], [0.925, 9.842, 3.376], [2.366, 3.276, 3.174], [0.473, 7.318, 3.162], [7.839, 0.718, 2.353], [5.696, 8.95, 0.968], [8.765, 5.309, 11.215], [0.265, 2.938, 8.168], [10.537, 9.623, 10.683], [1.031, 0.815, 3.319], [0.945, 1.914, 5.841], [11.195, 11.105, 5.203], [0.73, 4.973, 9.716], [3.495, 6.466, 6.201], [10.08, 4.967, 8.337], [1.486, 5.213, 4.459], [3.212, 5.636, 8.641], [2.99, 8.182, 8.231], [8.007, 2.768, 11.488], [3.02, 5.863, 2.375], [9.747, 8.11, 3.94], [6.758, 6.513, 0.863], [9.781, 1.486, 6.644], [9.99, 3.613, 1.265], [10.323, 3.344, 10.297], [9.089, 10.247, 6.834], [11.122, 8.351, 8.394], [7.544, 8.593, 5.463], [6.874, 6.628, 9.859], [2.794, 8.035, 3.973], [2.398, 1.365, 8.048], [7.494, 8.05, 2.792], [7.724, 5.956, 7.521], [7.426, 8.591, 8.053], [8.81, 10.197, 1.016], [0.683, 4.836, 1.874], [11.097, 3.336, 3.625], [0.691, 8.367, 5.6], [8.337, 10.305, 3.718], [1.405, 9.546, 9.844], [8.859, 3.971, 6.259], [6.127, 0.869, 4.661], [10.418, 11.392, 2.647], [2.064, 7.043, 10.476], [5.78, 0.882, 0.125], [7.251, 1.844, 6.797], [5.369, 7.059, 7.83], [2.481, 3.689, 6.814], [3.355, 1.849, 11.479]], "Si": [[9.262, 3.775, 11.439], [8.255, 8.728, 4.026], [4.267, 0.505, 11.249], [11.163, 4.049, 9.111], [10.81, 4.377, 2.398], [1.227, 8.423, 4.074], [3.965, 1.355, 8.49], [1.513, 2.46, 7.252], [2.568, 8.435, 9.785], [7.764, 6.575, 11.192], [7.123, 1.603, 3.564], [2.22, 5.523, 9.943], [6.17, 0.729, 6.31], [6.886, 7.075, 8.317], [8.585, 2.402, 6.045], [4.17, 9.275, 0.494], [3.497, 7.376, 2.673], [1.93, 4.829, 2.916], [9.608, 8.997, 0.248], [7.618, 9.57, 6.774], [9.136, 5.331, 7.077], [0.062, 11.169, 3.653], [3.965, 3.217, 10.794], [8.864, 11.06, 2.383], [6.257, 7.69, 1.851], [3.805, 6.867, 7.736], [10.518, 7.305, 2.752], [11.457, 9.646, 9.34]], "Ti": [[2.114, 5.319, 6.142], [6.47, 2.423, 0.768], [11.359, 7.433, 6.845], [1.016, 2.414, 4.073], [10.446, 11.418, 6.811]]}}, "run_times": ["melt and quench on the learned potential PET-MAD-S 1.6 (with VASP's single points, to correct its pressure), 6 runs (99 atoms): 6,055 to 6,686 s each on 4 vCPUs (AMD EPYC).", "r²SCAN+rVV10 relaxation in VASP, 6 runs (99 atoms): 630 to 1,566 s each on 16 vCPUs (AMD EPYC).", "r²SCAN response to a field in VASP, 4 runs (99 atoms): 742 to 2,095 s each on 16 vCPUs (AMD EPYC, Intel Xeon).", "r²SCAN+rVV10 force constants in VASP, 4 runs (99 atoms): 729 to 993 s each on 16 vCPUs (AMD EPYC).", "r²SCAN+rVV10 elastic constants in VASP, 6 runs (99 atoms): 764 to 1,370 s each on 16 vCPUs (AMD EPYC, Intel Xeon).", "HSE06 levels in VASP, 4 runs (99 atoms): 142 to 205 s each on 16 vCPUs (AMD EPYC, Intel Xeon).", "r²SCAN optical spectrum in VASP, 4 runs (99 atoms): 372 to 1,144 s each on 16 vCPUs (AMD EPYC, Intel Xeon).", "r²SCAN response to a field in VASP (again, by damped steps, as the Born charges had missed their sum rule), 2 runs (99 atoms): 1,300 to 2,540 s each on 16 vCPUs (AMD EPYC, Intel Xeon)."]}